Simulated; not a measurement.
{"formula": "RbRuTeO6", "space_group": "P312", "property": "effective masses", "method": {"name": "r²SCAN without spin–orbit coupling or phonons, as the bare bands' conductivity masses, averaged over each edge's carriers at 300 K", "program": "The DFT code and BoltzTraP2 26.3.1", "known_error": "We have no test on magnets or on bands as narrow as its holes', whose masses depend strongly on the functional, and whose real carriers often hop as small polarons."}, "notes": ["A carrier's mass is the harmonic mean over directions.", "The distance to the next band is the least at one k-point, among the states within 0.1 eV of the edge.", "The masses are averaged over magnetic domains.", "Spin–orbit coupling on its heavy atoms can change the masses markedly.", "The moments are held in their order, which a real crystal may have lost at 300 K. Another order, even of nearly the same energy, can halve or double a heavy mass.", "Values are capped at 50 mₑ. A heavier mass is only rough, and the interpolation's noise can make it far too light.", "The remaining notes are on the crystal's structure and ground state.", "The magnetic orders were compared without spin–orbit coupling, which is strong on Ru, and can change which is lowest.", "r²SCAN can choose the wrong magnetic order, or give one to a crystal that really has none."], "caution": "Some of these results are doubtful; see the notes after them.", "structure": {"cell": {"a": 5.197, "c": 6.371}, "sites": [["Rb", "1a", 0, 0, 0], ["Ru", "1d", "1/3", "2/3", 0.5], ["Te", "1f", "2/3", "1/3", 0.5], ["O", "6l", 0.3808, 0.0018, 0.6694]], "relaxed_in": "r²SCAN", "starting_structure": "a calculated one from the Alexandria database"}, "values": {"electron_mass_mₑ": 2.7, "electron_masses_by_direction_mₑ": {"in the ab plane": 1.9, "along c": 48}, "electron_density_of_states_mass_mₑ": 4.7, "effective_density_of_conduction_states_at_300_K_per_cm3": 2.6e+20, "distance_to_the_next_conduction_band_of_its_spin_eV": 0.49, "hole_mass_mₑ": 12, "hole_masses_by_direction_mₑ": {"in the ab plane": 8.3, "along c": "over 50"}, "hole_density_of_states_mass_mₑ": 10, "effective_density_of_valence_states_at_300_K_per_cm3": 7.9e+20, "distance_to_the_next_valence_band_of_its_spin_eV": 0.12}, "ground_state": {"method": "r²SCAN", "program": "dft", "energy_above_hull_meV_per_atom": 7, "magnetic_order": "antiferromagnetic"}, "notes_on_the_results": {"notes": ["Holes: 8.33 mₑ in the ab plane and 260 along c, with a harmonic mean of 12.3. Their density-of-states mass, with all bands and valleys, is 10.0 mₑ. At the edge's own wavevector, the next band of its spin lies 0.22 eV lower. Among the states within 0.1 eV of the edge, that vertical distance falls to about 0.12 eV.", "The gap of these bands, 1.01 eV, is well under HSE06's, 2.34, so their edges may be other states than the real ones, or have other shapes.", "The magnetic cell is twice as large as the crystal's primitive cell. That folds the bands, so the next band can be the same one, brought from another wavevector.", "The remaining notes are on the crystal's structure and ground state.", "A non-collinear magnetic order, of which none was calculated, is likely to be lower.", "Without a U, the gap in r²SCAN of a compound with moments on an open d shell can be several times too narrow."]}, "run_times": {"this_property": ["r²SCAN single point with band energies, 5 runs (18 atoms, 120 k-points, spin-polarised): from 57 s (bands at 62 k-points) to 2.0 min (bands at 320 k-points) on 16 vCPUs (Intel Xeon), summing to 7.7 min.", "BoltzTraP2, band interpolation and Boltzmann transport (18 atoms, 8 bands, 578 irreducible k-points): 5 s on 4 vCPUs (AMD EPYC).", "Together these used 2.1 vCPU-hours."]}}